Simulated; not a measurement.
{"formula": "BaPd2Si", "space_group": "Pmmn", "property": "electric field gradients and quadrupole couplings", "method": {"name": "r²SCAN", "program": "our DFT code", "known_error": "In our tests on 74 crystals, 83 quadrupole couplings of various elements lay typically 10% from the measured ones, and within 25% four times in five, though small ones can be far off."}, "notes": ["The gradients are for atoms at rest. Vzz is the tensor's principal value of largest size. A coupling is the size of eQVzz/h, for the isotope's tabulated quadrupole moment Q (Stone, IAEA, INDC(NDS)-0833, 2021).", "The gradient at Pd is what is left of large parts that cancel. In our repeats of gradients over 0.3 × 10²¹ V/m² that passed our other checks, our DFT code's and VASP's sizes differed by over a quarter at 3 of 36 sites of Pd and 12 of 55 of Pt."], "caution": "Some of these results are doubtful; see the notes after them.", "values": {"sites": {"Ba": {"Vzz_1e21_V_per_m2": -16.7, "asymmetry": 0.09, "Vzz_axis": "along c", "isotope": "137Ba", "quadrupole_coupling_size_MHz": 95.2, "highest_NQR_line_MHz": 47.7}, "Pd": {"Vzz_1e21_V_per_m2": 13.6, "asymmetry": 0.17, "isotope": "105Pd", "quadrupole_coupling_size_MHz": 217, "highest_NQR_line_MHz": 64.8}, "Si": {"Vzz_1e21_V_per_m2": 2.3, "asymmetry": 0.08}}}, "structure": {"origin_choice": 2, "cell": {"a": 4.291, "b": 6.931, "c": 6.156}, "sites": [["Ba", "2a", 0.25, 0.25, 0.1302], ["Pd", "4e", 0.25, 0.0569, 0.6186], ["Si", "2b", 0.25, 0.75, 0.4032]], "relaxed_in": "r²SCAN", "starting_structure": "a calculated one from the Alexandria database"}, "ground_state": {"method": "r²SCAN", "program": "our DFT code", "energy_above_hull_meV_per_atom": 8, "magnetic_order": "none"}, "notes_on_the_results": {"notes": ["At Pd and Si, a coarser mesh of k-points may change the gradient by up to a quarter, or by 0.04 × 10²¹ V/m² where it is small."]}, "run_times": {"this_property": ["Our DFT code, r²SCAN single point with electric field gradients, 2 runs (8 atoms): 10 s (1,008 k-points) and 20 s (2,160 k-points) on 16 vCPUs (AMD EPYC)."]}}